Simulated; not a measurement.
{"formula": "Cs2NpBr5Cl", "space_group": "I4mm", "property": "band gap", "method": {"name": "HSE06, without phonons or spin–orbit coupling", "program": "dft", "known_error": "We have no test on such magnets, and in our tests on four magnetic dioxides of actinides HSE06 missed the measured gap by 0.3 eV on average."}, "notes": ["Whether the gap is direct is judged in the zone of the magnetic cell, which is twice as large as the crystal's primitive cell and folds its bands.", "Spin–orbit coupling, which is left out, splits a partly filled f shell, and may change this gap markedly.", "The remaining notes are on the crystal's structure and ground state.", "A partly filled 5f shell has several states in r²SCAN, and a calculation can end in one that is up to 0.1 eV per atom above the lowest, with another gap and another ranking of the magnetic orders.", "The ground state's moments on neptunium are the spins alone, without the orbital moments that spin–orbit coupling brings. The real moments on neptunium, and their order, may be quite different, or they may vanish.", "r²SCAN puts the filled 5f levels of neptunium too high and the empty ones too low, so the real gap may be much wider than r²SCAN's, as it was by 1.5 to 2 eV in our tests of three dioxides.", "r²SCAN+rVV10 can choose the wrong magnetic order, or give one to a crystal that really has none."], "structure": {"cell": {"a": 7.731, "c": 10.853}, "sites": [["Cs", "4b", 0, 0.5, 0], ["Np", "2a", 0, 0, 0.2479], ["Br", "2a", 0, 0, 0.5019], ["Br", "8c", 0.2524, 0.2524, 0.2506], ["Cl", "2a", 0, 0, 0.0092]], "relaxed_in": "r²SCAN+rVV10", "starting_structure": "a calculated one from the Alexandria database"}, "values": {"band_gap_eV": 3.27, "gap_type": "indirect", "least_direct_gap_eV": 3.33, "band_gap_with_spin_orbit_eV": null}, "ground_state": {"method": "r²SCAN+rVV10", "program": "dft", "energy_above_hull_meV_per_atom": 3, "band_gap_eV": 1.76, "band_gap_with_spin_orbit_eV": 1.6, "magnetic_order": "antiferromagnetic"}, "notes_on_the_results": {"notes": ["HSE06 with spin–orbit coupling isn't set up here for magnets. The change that the coupling makes in r²SCAN+rVV10 would leave a gap of 3.10 eV, but what it does to this partly filled shell there needn't hold in HSE06.", "The remaining notes are on the crystal's structure and ground state.", "The spins lie 7.7 Å or more apart and hardly couple, so they would be paramagnetic at all but the lowest temperatures."]}, "run_times": {"this_property": ["HSE06 single point with band energies, 2 runs (18 atoms, 16 k-points, bands at 4 k-points, spin-polarised): 4.3 to 6.8 min each on 32 vCPUs (AMD EPYC).", "PBEsol+U single point, 2 runs (18 atoms, 4 k-points, spin-polarised): 17 to 24 s each on 4 vCPUs (Intel Xeon).", "PBEsol+U search for the lowest filling of the orbitals (18 atoms, 4 k-points, spin-polarised, light settings): 6.0 min on 4 vCPUs (Intel Xeon).", "Together these used 6.3 vCPU-hours."]}}